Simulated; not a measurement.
{"formula": "La2Ru2Zn", "space_group": "C2/c", "property": "electric field gradients and quadrupole couplings", "method": {"name": "r²SCAN", "program": "dft", "known_error": "In our tests on 74 crystals, 83 quadrupole couplings of various elements lay typically 10% from the measured ones, and within 25% four times in five, though small ones can be far off."}, "notes": ["The gradients are for atoms at rest. Vzz is the tensor's principal value of largest size. A coupling is the size of eQVzz/h, for the isotope's tabulated quadrupole moment Q (Stone, IAEA, INDC(NDS)-0833, 2021)."], "caution": "Some of these results are doubtful; see the notes after them.", "values": {"sites": {"La": {"Vzz_1e21_V_per_m2": 18.6, "asymmetry": 0.07, "Vzz_axis": "at 21° to its shortest bond (to Ru)", "isotope": "139La", "quadrupole_coupling_size_MHz": 92.5, "highest_NQR_line_MHz": 19.8}, "Ru": {"Vzz_1e21_V_per_m2": -12.9, "asymmetry": 0.87, "isotope": "101Ru", "quadrupole_coupling_size_MHz": 143, "highest_NQR_line_MHz": 38.7}, "Zn": {"Vzz_1e21_V_per_m2": -6.97, "asymmetry": 0.82, "isotope": "67Zn", "quadrupole_coupling_size_MHz": 20.6, "highest_NQR_line_MHz": 5.6}}}, "structure": {"cell": {"a": 10.524, "b": 5.259, "c": 8.18, "beta": 106.38}, "sites": [["La", "8f", 0.1494, 0.1153, 0.1332], ["Ru", "8f", 0.1338, 0.3358, 0.53], ["Zn", "4e", 0, 0.5838, 0.25]], "relaxed_in": "r²SCAN", "starting_structure": "a calculated one from the Alexandria database"}, "ground_state": {"method": "r²SCAN", "program": "dft", "energy_above_hull_meV_per_atom": 48, "magnetic_order": "none"}, "notes_on_the_results": {"notes": ["Among the atoms of La, Vzz lies along 2 different directions.", "At Ru and Zn, a coarser mesh of k-points may change the gradient by up to a quarter, or by 0.04 × 10²¹ V/m² where it is small.", "Where the asymmetry is near 1, Vzz's sign and axis say little."]}, "run_times": {"this_property": ["r²SCAN single point with electric field gradients, 2 runs (10 atoms): 25 s (960 k-points) and 48 s (1,920 k-points) on 16 vCPUs (AMD EPYC)."]}}